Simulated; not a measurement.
{"formula": "Ba4VN4", "space_group": "P-1", "property": "relaxed structure and formation energy", "method": {"name": "r²SCAN", "program": "dft", "known_error": "On compounds other than oxides and halides in our tests, it missed measured formation enthalpies by 0.06 eV per atom and volumes by 1.6% on average. Its competing phases and elements may have used any of our builds. Put on one zero, their energies agreed within 0.13 meV per atom in nine of ten, but about one magnetic run in fifty ended in another state."}, "notes": ["The hull is built from a list of measured and predicted phases of these elements, in the same method. Most of those were relaxed by a learned potential and then loosely by DFT, which in a few left the potential's cell as it was.", "In our tests the cohesive energies of 22 transition metals missed by 0.4 eV per atom on average, and a compound carries its elements' errors in proportion.", "A label such as Ba1 counts that element's sites, in the structure's order.", "The formation energy is relative to bcc Ba, bcc V and N₂ molecules.", "Our list of phases has no other structure of this formula, so none was compared."], "caution": "Some of these results are doubtful; see the notes after them.", "structure": {"cell": {"a": 6.666, "b": 7.185, "c": 9.863, "alpha": 69.52, "beta": 75.48, "gamma": 69.77}, "sites": [["Ba", "2i", 0.0858, 0.2429, 0.4439], ["Ba", "2i", 0.1733, 0.1803, 0.0277], ["Ba", "2i", 0.3893, 0.6968, 0.8543], ["Ba", "2i", 0.4, 0.3012, 0.6585], ["V", "2i", 0.1768, 0.685, 0.2187], ["N", "2i", 0.0599, 0.0944, 0.7839], ["N", "2i", 0.1336, 0.4949, 0.1542], ["N", "2i", 0.245, 0.5538, 0.4046], ["N", "2i", 0.4143, 0.7601, 0.1027]], "relaxed_in": "r²SCAN", "before_relaxation": {"source": "a calculated one from the Materials Project", "space_group": "P-1", "cell": {"a": 6.78, "b": 7.288, "c": 9.966, "alpha": 69.08, "beta": 75.35, "gamma": 69.31}, "sites": [["Ba", "2i", 0.0874, 0.245, 0.4448], ["Ba", "2i", 0.1732, 0.1798, 0.0272], ["Ba", "2i", 0.3894, 0.6974, 0.8549], ["Ba", "2i", 0.4105, 0.2956, 0.6562], ["V", "2i", 0.1775, 0.6842, 0.2184], ["N", "2i", 0.0619, 0.0969, 0.7852], ["N", "2i", 0.1424, 0.4936, 0.1522], ["N", "2i", 0.2453, 0.553, 0.4057], ["N", "2i", 0.4133, 0.7616, 0.1043]]}}, "values": {"formation_energy_eV_per_atom": -1.036, "energy_above_hull_meV_per_atom": 26, "cohesive_energy_eV_per_atom": 4.59, "band_gap_eV": 0.16, "gap_is_direct": false, "least_direct_gap_eV": 0.27, "density_g_per_cm3": 5.31, "volume_Å3_per_atom": 22.82, "magnetic_order": "none", "dimensions_of_bonding": 3, "is_polar": false, "nearest_neighbours_Å": {"V–N": 1.81, "Ba–N": 2.62}, "neighbours": {"Ba1": "4 N at 2.62 to 3.12 Å [BaN₄, all to one side, with angles of 62 to 160°]", "Ba2": "6 N at 2.81 to 3.00 Å", "Ba3": "6 N (5 at 2.70 to 3.15 and 1 at 3.57 Å), 2 V at 3.36 and 3.50 Å and 2 Ba at 3.46 and 3.53 Å [1 more N at 4.20 Å]", "Ba4": "5 N (4 at 2.73 to 2.92 and 1 at 3.63 Å), 1 V at 3.38 Å and 2 Ba at 3.50 and 3.53 Å [1 more N at 4.21 Å]", "V": "4 N at 1.81 to 1.84 Å [VN₄ tetrahedron]", "N1 and N4": "1 V at 1.81 to 1.83 Å and 5 Ba at 2.70 to 3.12 Å", "N2": "1 V at 1.82 Å and 6 Ba (5 at 2.80 to 3.15 and 1 at 3.63 Å)", "N3": "1 V at 1.84 Å and 5 Ba (4 at 2.62 to 2.75 and 1 at 3.57 Å)"}, "shortest_distances_of_other_pairs_Å": {"Ba–V": 3.33}, "lowest_mixture_of_other_formulas": [{"formula": "Ba2VN3", "space_group": "Cmce", "share_of_atoms": 0.667, "formation_energy_eV_per_atom": -1.299, "structure_is_from": "the Materials Project"}, {"formula": "Ba2N", "space_group": "R-3m", "share_of_atoms": 0.333, "formation_energy_eV_per_atom": -0.59, "structure_is_from": "the Materials Project"}], "energy_above_that_mixture_meV_per_atom": 26}, "notes_on_the_results": {"notes": ["DFT reaches this structure both by itself and after a learned potential has taken the relaxation's first steps. No distortion of lower symmetry was looked for, except any that an order of spins or orbitals brings, so the crystal may be unstable against one.", "With a gap as narrow as this crystal's, r²SCAN can put the wrong valley lowest, as it does in Ge.", "Through its 4 to 6 N, each Ba shares faces with 0 to 1 Ba and 0 to 1 V, edges with 4 to 7 Ba and 1 to 2 V, and corners with 9 to 10 Ba (Ba–N–Ba 89 to 168°) and 0 to 2 V. Through its 4 N, V shares a face with 1 Ba, edges with 7 Ba, and corners with 4 Ba.", "No lower state came from starting with parallel spins.", "The band gap is indirect, from a point near k = (0.44, 0.54, 0.01) to a point near k = (−0.24, 0.34, 0.55). The least direct gap lies at a point near k = (0.31, 0.61, 0.33). Here k is in the reciprocal axes of the conventional cell.", "In r²SCAN, a gap as narrow as this crystal's is often half the real one, or less."]}, "run_times": {"relaxation_and_ground_state": ["The learned potential PET-OMat, first guess at the structure, which DFT may not use (18 atoms): 15 s on 4 vCPUs (AMD EPYC).", "r²SCAN single point, 8 runs (18 atoms): from 12 s (24 k-points, spin-polarised) to 22 s (144 k-points) on 16 vCPUs (AMD EPYC), summing to 2.1 min.", "r²SCAN relaxation, 2 runs (18 atoms): 10 s (24 k-points, 5 steps) and 50 s (100 k-points, 9 steps) on 16 vCPUs (AMD EPYC).", "r²SCAN single point with band energies, 3 runs (18 atoms, 60 k-points): from 13 s (bands at 30 k-points) to 25 s (bands at 190 k-points) on 16 vCPUs (AMD EPYC), summing to 53 s.", "Together these used 65 vCPU-minutes."]}}